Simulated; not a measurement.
{"formula": "ZnMnGe2O6", "space_group": "P2_1/c", "property": "band gap", "method": {"name": "HSE06, without phonons or spin–orbit coupling", "program": "dft", "known_error": "In our tests on eight chalcogenides of divalent manganese, HSE06 missed the measured gap by 0.3 eV on average, and was about 1 eV too narrow in the one oxide."}, "notes": ["HSE06's band edges were sought on its k-mesh, at points where the ground state's bands lie at or near their edges, and where its own levels pointed to a narrower gap. So a place that symmetry doesn't fix is usually taken from those bands, and is only rough.", "Excitations within a partly filled d shell can absorb light far below this gap.", "Coordinates of k are in the reciprocal axes of the conventional cell.", "The remaining notes are on the crystal's structure and ground state.", "r²SCAN+U can choose the wrong magnetic order, or give one to a crystal that really has none."], "values": {"band_gap_eV": 2.74, "gap_type": "indirect", "valence_top_at": "near k = (0.29, 0, −0.29)", "conduction_bottom_at": "Γ", "least_direct_gap_eV": 2.78, "least_direct_gap_at": "Γ", "sizes_of_the_largest_moments_within_atomic_spheres_μB": {"Mn": 4.24}}, "structure": {"cell": {"a": 9.685, "b": 9.398, "c": 5.49, "beta": 102.55}, "sites": [["Zn", "4e", 0.2474, -0.0061, 0.4672], ["Mn", "4e", 0.2464, 0.6502, 0.472], ["Ge", "4e", 0.0594, 0.166, 0.8067], ["Ge", "4e", 0.4498, 0.1612, 0.2588], ["O", "4e", 0.1091, 0.187, 0.1381], ["O", "4e", 0.1261, 0.6625, 0.7622], ["O", "4e", 0.1436, 0.0163, 0.7284], ["O", "4e", 0.3662, 0.6653, 0.1861], ["O", "4e", 0.3724, 0.5057, 0.7268], ["O", "4e", 0.3787, 0.2228, 0.5112]], "relaxed_in": "r²SCAN+U (U = 1.7 eV on Mn)", "starting_structure": "a calculated one from the Materials Project"}, "ground_state": {"method": "r²SCAN+U", "program": "dft", "energy_above_hull_meV_per_atom": 22, "band_gap_eV": 1.73, "magnetic_order": "antiferromagnetic"}, "run_times": {"this_property": ["HSE06 single point with band energies (40 atoms, 16 k-points, bands at 5 k-points, spin-polarised): 86 s on 32 vCPUs (AMD EPYC)."]}}